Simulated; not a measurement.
{"formula": "CuN3", "space_group": "I4_1/amd", "property": "relaxed structure and ground state", "method": {"name": "r²SCANh", "program": "dft", "in_general": "The crystal is relaxed with density functional theory in a plane-wave PAW code, using r²SCANh, a hybrid of r²SCAN with a tenth of exact exchange, with spin. DFT starts from a learned potential's guess (PET-MAD or PET-OMat) where that lies near the starting structure, and from the starting structure too where the guess goes far. A few collinear magnetic orders are tried wherever a moment survives, and the relaxation keeps the starting symmetry unless such an order lowers it. All this is at 0 K, for perfectly ordered crystals, without zero-point energy, spin–orbit coupling, a Hubbard U or long-range dispersion forces. Here r²SCAN relaxes each crystal first and searches its magnetic orders. r²SCANh then relaxes it again on a coarser k-mesh, and its energy is corrected to the usual mesh by the change that r²SCAN shows between the two. That leaves an error of about 2 meV per atom in an insulator, and up to 20 in a metal. Where both functionals give a crystal no moments and a gap of over 0.15 eV, and r²SCAN shows that the coarser mesh displaces its structure, that is corrected in the same way."}, "structure": {"origin_choice": 2, "cell": {"a": 8.523, "c": 5.808}, "sites": [["Cu", "8c", 0, 0, 0], ["N", "8d", 0, 0, 0.5], ["N", "16h", 0, 0.0486, 0.6876]], "relaxed_in": "r²SCANh", "starting_structure": "a measured one from the Crystallography Open Database", "before_relaxation": {"space_group": "I4_1/a", "origin_choice": 2, "cell": {"a": 8.653, "c": 5.594}, "sites": [["Cu", "8c", 0, 0, 0], ["N", "8d", 0, 0, 0.5], ["N", "16f", 0.077, 0.077, 0.375]]}}, "values": {"volume_Å3_per_atom": 13.18, "density_g_per_cm3": 3.32, "formation_energy_eV_per_atom": 0.609, "band_gap_eV": 2.33, "least_direct_gap_eV": 2.33, "magnetic_order": "none"}, "measured": ["The calculation began from the structure of COD 2310148 (Wilsdorf, Acta Crystallographica, 1948, doi:10.1107/S0365110X48000314)."], "notes_on_the_results": {"notes": ["Relaxed CuN₃: space group I4_1/amd, 16 atoms in the primitive cell, 13.18 Å³ per atom, 3.32 g/cm³", "The crystal began in space group I4_1/a with 16 atoms in the primitive cell, and ended within 0.03 Å of this higher symmetry.", "Neighbours: Cu has 2 N at 1.86 Å (180° apart) [4 more N at 2.76 Å]. N1 has 2 N at 1.17 Å (180° apart). N2 has 1 N at 1.17 Å and 1 Cu at 1.86 Å (N–N–Cu 146°). The shortest Cu–Cu distance is 3.34 Å.", "The strongest bonds, judged by their lengths, form chains, and the shortest contact between those is Cu–N at 2.76 Å.", "DFT ends in this structure both from the starting structure and from a learned potential's guess.", "Formation energy: 0.609 eV per atom, from fcc Cu (space group Fm-3m) and N₂ molecules.", "Magnetism: no moments.", "r²SCAN had relaxed the crystal to 12.61 Å³ per atom.", "The first relaxation, in r²SCAN, removed the written distortion, so r²SCANh began without it.", "Band gap (r²SCANh): 2.33 eV, direct, at Γ. On this structure r²SCAN's gap is 1.61 eV, and direct."]}, "run_times": {"this_calculation": ["The learned potential PET-MAD, first guess at the structure, which DFT may not use (16 atoms): 13 s on 4 vCPUs (Intel Xeon).", "r²SCAN single point, 4 runs (16 atoms): from 3 s (45 k-points) to 22 s (45 k-points, spin-polarised) on 4 vCPUs, summing to 46 s.", "r²SCAN relaxation, 3 runs (16 atoms): from 33 s (32 k-points, 9 steps) to 39 s (45 k-points, 11 steps) on 4 vCPUs (AMD EPYC), summing to 1.8 min.", "r²SCAN relaxation (16 atoms, 256 k-points, 2 steps): 6 s on 16 vCPUs (AMD EPYC).", "r²SCANh relaxation (16 atoms, 45 k-points, 8 steps): 2.2 min on 16 vCPUs (AMD EPYC).", "r²SCAN single point with band energies, 2 runs (16 atoms, 45 k-points): 4 s (bands at 3 k-points) and 7 s (bands at 36 k-points) on 4 vCPUs (AMD EPYC).", "r²SCANh single point (16 atoms, 45 k-points): 21 s on 16 vCPUs (AMD EPYC).", "Together these used 55 vCPU-minutes."]}}